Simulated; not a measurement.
{"material": "amorphous SiO₂/largely crystalline HfO₂ with an oxide layer of 50% Ga and 50% Lu", "family": "dipole layers between amorphous silica and largely crystalline hafnia", "design": {"dopant": "Ga", "codopant": "Lu", "share": 50}, "added_cations_1e14_per_cm2": {"Ga": 3.63, "Lu": 3.63}, "method": "Learned potentials made this structure. NEP89 quenched the two films, and PET-MAD relaxed them, and then, with every mass set to 25 u, melted the middle of the stack at 5000 K, held it at 3200 K for 4.5 ps, cooled it to 1400 K in 9 ps and then to 100 K, and relaxed it. r²SCAN at 500 eV (PAW, Γ point, dipole correction) then relaxed it for up to 12 steps, towards 0.12 eV/Å. Atoms tagged 0 stayed where the potentials put them, and those tagged 2 moved as one body. The undoped stacks' and crystalline oxides' values were calculated beforehand in the DFT code, with the same PAW files. A threshold shift is the vacuum step of a blank, which is the same stack with a layer of HfO₂, less this stack's.", "check_against_measurements": "This method missed its check: for six elements, differences between mean shifts were 0.32 V off, where 0.25 was allowed and predicting no change gives 0.44. That supports a large change's direction, and not its size. The other quantities are unchecked. No measured shift was compared for Ga. No measured shift was compared for Lu.", "limits": "There is no silicon channel, gate metal or fixed charge, and the layer was put at the interface by hand. The potentials have no explicit long-range electrostatics. PET-MAD's energies favour large dipoles more than r²SCAN's do, so it probably exaggerates differences between layers. The slab's free faces can set its gap. The melt's height is fixed by an assumed volume for each oxide, which the added thickness mostly repeats.", "note": "This is one small glass. Its step scatters from glass to glass by 0.6 to 1.2 V, depending on the layer, so only the mean of many is a prediction. A state's shares are as the DFT code divides it among the atoms, and another division would give other shares.", "zero_of_the_shifts": "The blank only adds HfO₂ to HfO₂, which should shift nothing, yet its vacuum step lies 0.26 ± 0.05 V from that of the stack with no layer, for an unknown cause. So the zero of these shifts is unsure by about that much, and those from the blank were mostly more negative than the measured ones.", "threshold_shift_of_all_cells_V": {"mean": 0.022, "standard_error": 0.071, "cells": 127, "mean_from_the_stack_with_no_layer": 0.288}, "r2SCAN": {"vacuum_step_hafnia_less_silica_eV": -1.334, "slab_gap_eV": 4.377, "highest_filled_state_shares": {"O": 0.93, "Si": 0.0, "Hf": 0.04, "Ga": 0.0, "Lu": 0.02}, "lowest_empty_state_shares": {"O": 0.5, "Si": 0.03, "Hf": 0.37, "Ga": 0.08, "Lu": 0.02}, "threshold_shift_V": -0.289, "largest_force_left_eV_per_angstrom": 0.428, "dopants": {"Ga": {"effective_coordination_number": 4.05, "oxygen_bond_angstrom": 1.854, "share_of_its_oxygens_on_Si": 0.64, "share_of_its_oxygens_on_Hf": 0.36}, "Lu": {"effective_coordination_number": 5.36, "oxygen_bond_angstrom": 2.2, "share_of_its_oxygens_on_Si": 0.61, "share_of_its_oxygens_on_Hf": 0.44}}, "Si_O_Si_bridges": 38, "oxygens_on_one_Si": 20, "O_O_bonds": 0}, "structure_from_the_learned_potentials": {"cell_angstrom": [10.5, 10.5, 28.0], "elements": "O Si O Si O O O Si Si Si Si O O O O O O O Si O O O O O O O O Si Si O O O Si Si Si Si O O O O O Si O Si Si O O Si O O O Si Si Si O O Si O O O O O O O O O O Si Si O O Si O O O O Hf O Hf O Hf O O O O O O O Hf O O O O Hf O Hf Hf Hf Hf Hf O O O O O O O O Hf Hf O O O O O O O O Hf Hf O O Hf O Hf O O Hf O Hf O Hf O O Hf O Hf O Hf Hf O Hf O O O Ga Lu Ga O Ga O O Lu O Lu O O O Lu O Ga O O O", "tags": "11100011011101111000110011011101001011001111000111100000000100000100000112211211111112122112122122112222121111211122211212222222211211212212112211111111111111111111", "positions_angstrom": [[5.462, 6.14, 15.047], [5.003, 2.007, 10.802], [6.13, 2.374, 9.662], [8.991, 2.382, 6.181], [5.299, 9.043, 7.08], [9.316, 6.219, 5.095], [9.751, 2.747, 13.745], [8.33, 0.492, 11.541], [4.609, 7.704, 7.663], [0.501, 4.999, 10.254], [2.418, 3.199, 14.194], [1.527, 4.26, 13.297], [9.418, 9.768, 7.442], [9.824, 0.193, 12.09], [7.209, 5.262, 9.636], [0.93, 6.301, 11.13], [4.122, 5.238, 9.539], [3.86, 3.095, 7.968], [1.38, 1.75, 6.54], [6.755, 5.609, 5.087], [5.09, 2.941, 12.095], [4.612, 7.712, 9.285], [10.026, 8.776, 5.094], [5.055, 3.831, 5.828], [3.698, 4.067, 14.707], [8.38, 1.208, 10.085], [8.08, 2.36, 7.535], [4.408, 6.557, 10.473], [5.114, 4.585, 15.27], [1.455, 9.063, 12.55], [10.437, 7.407, 7.293], [7.533, 9.556, 11.585], [5.292, 5.45, 5.761], [2.692, 6.386, 6.112], [2.715, 0.976, 9.261], [8.342, 5.941, 8.721], [5.622, 6.147, 11.456], [7.518, 4.253, 12.147], [0.071, 2.704, 6.453], [8.96, 0.892, 5.476], [1.751, 4.321, 9.426], [10.382, 3.988, 12.927], [9.803, 5.473, 9.287], [0.009, 9.615, 13.122], [9.948, 10.167, 5.944], [8.339, 5.241, 7.28], [8.464, 3.611, 5.262], [7.366, 1.626, 8.853], [8.166, 6.684, 11.57], [4.451, 9.765, 13.739], [5.034, 0.437, 11.382], [4.161, 2.634, 6.446], [5.199, 0.071, 7.595], [8.218, 5.172, 5.661], [0.951, 0.298, 5.942], [2.693, 2.35, 5.774], [10.4, 7.28, 5.662], [2.547, 5.174, 7.205], [3.906, 0.121, 8.573], [10.349, 8.68, 9.639], [8.208, 7.57, 8.562], [5.4, 6.366, 7.128], [3.919, 6.022, 5.078], [6.625, 0.3, 8.303], [1.715, 1.569, 8.103], [3.45, 2.069, 10.259], [4.995, 1.237, 6.469], [9.597, 8.398, 8.292], [3.162, 4.442, 8.533], [3.12, 7.67, 7.006], [1.366, 6.71, 5.26], [7.12, 5.52, 11.249], [8.827, 9.666, 18.007], [2.014, 9.932, 22.918], [2.015, 6.435, 22.922], [2.516, 4.889, 17.244], [4.095, 4.792, 18.721], [2.012, 2.932, 22.918], [6.998, 10.25, 17.478], [8.541, 6.846, 18.444], [4.23, 1.181, 18.82], [3.292, 9.954, 18.815], [3.2, 6.706, 18.663], [5.634, 6.34, 19.09], [5.235, 4.562, 16.945], [4.419, 4.685, 20.909], [9.723, 8.228, 13.316], [9.668, 4.69, 20.908], [3.164, 8.183, 22.494], [5.867, 9.924, 19.214], [0.407, 9.986, 19.369], [9.672, 8.182, 20.909], [0.817, 6.405, 15.332], [3.161, 1.183, 22.491], [6.939, 1.185, 21.105], [2.256, 6.915, 16.655], [0.578, 9.933, 21.389], [5.829, 6.434, 21.393], [4.419, 8.338, 18.668], [10.111, 8.205, 18.724], [9.665, 1.189, 20.906], [1.694, 4.685, 21.104], [9.705, 9.937, 22.857], [9.703, 2.937, 22.858], [7.67, 4.492, 18.086], [9.706, 6.434, 22.864], [3.824, 8.277, 16.681], [0.18, 10.388, 14.518], [9.84, 1.462, 15.278], [9.452, 4.93, 18.831], [6.943, 4.686, 21.103], [6.273, 8.344, 17.009], [0.087, 3.038, 19.176], [5.385, 1.059, 17.159], [4.415, 1.184, 20.908], [7.266, 6.434, 22.922], [4.456, 9.935, 22.866], [1.476, 2.764, 15.458], [6.963, 6.343, 17.342], [8.41, 1.185, 22.49], [2.94, 2.727, 18.539], [4.456, 6.432, 22.862], [8.415, 8.184, 22.493], [1.698, 8.184, 21.102], [3.161, 4.682, 22.492], [7.262, 2.936, 22.92], [6.946, 8.183, 21.104], [5.825, 2.936, 21.392], [7.264, 9.933, 22.919], [9.678, 0.998, 18.812], [0.137, 1.492, 17.12], [5.826, 9.933, 21.393], [7.792, 1.471, 18.514], [0.909, 8.129, 17.315], [0.576, 2.935, 21.389], [6.631, 8.562, 13.788], [8.413, 4.685, 22.492], [1.69, 1.184, 21.102], [1.332, 3.256, 17.41], [0.578, 6.435, 21.393], [5.44, 3.014, 19.193], [4.792, 8.064, 14.913], [4.421, 8.19, 20.911], [4.452, 2.934, 22.861], [10.398, 3.882, 11.316], [9.72, 5.588, 15.428], [1.656, 8.311, 10.457], [6.054, 10.095, 12.77], [8.006, 1.081, 15.941], [8.01, 8.009, 12.707], [2.662, 1.874, 13.373], [3.036, 7.236, 14.553], [1.377, 6.664, 13.282], [7.354, 1.24, 12.715], [6.703, 2.807, 17.24], [9.82, 5.357, 13.564], [10.19, 4.477, 16.959], [8.086, 6.153, 15.773], [3.052, 0.187, 12.378], [3.289, 7.22, 11.403], [6.632, 3.005, 13.061], [0.358, 6.332, 19.314], [6.269, 3.486, 14.847], [2.109, 10.433, 10.339]]}, "structure_after_r2SCAN": {"cell_angstrom": [10.5, 10.5, 28.0], "elements": "O Si O Si O O O Si Si Si Si O O O O O O O Si O O O O O O O O Si Si O O O Si Si Si Si O O O O O Si O Si Si O O Si O O O Si Si Si O O Si O O O O O O O O O O Si Si O O Si O O O O Hf O Hf O Hf O O O O O O O Hf O O O O Hf O Hf Hf Hf Hf Hf O O O O O O O O Hf Hf O O O O O O O O Hf Hf O O Hf O Hf O O Hf O Hf O Hf O O Hf O Hf O Hf Hf O Hf O O O Ga Lu Ga O Ga O O Lu O Lu O O O Lu O Ga O O O", "tags": "11100011011101111000110011011101001011001111000111100000000100000100000112211211111112122112122122112222121111211122211212222222211211212212112211111111111111111111", "positions_angstrom": [[5.806, 6.429, 14.555], [5.015, 2.149, 10.754], [6.124, 2.423, 9.57], [8.991, 2.382, 6.181], [5.299, 9.043, 7.08], [9.316, 6.219, 5.095], [10.026, 2.935, 13.719], [8.425, 0.621, 11.443], [4.609, 7.704, 7.663], [0.552, 5.011, 10.151], [2.798, 3.417, 13.981], [1.798, 4.389, 13.097], [9.418, 9.768, 7.442], [9.915, 0.316, 11.997], [7.224, 5.314, 9.672], [1.111, 6.334, 10.891], [4.099, 5.253, 9.563], [3.86, 3.095, 7.968], [1.38, 1.75, 6.54], [6.755, 5.609, 5.087], [5.263, 3.185, 11.941], [4.529, 7.723, 9.285], [10.026, 8.776, 5.094], [5.055, 3.831, 5.828], [4.004, 4.396, 14.46], [8.449, 1.333, 9.998], [8.08, 2.36, 7.535], [4.445, 6.558, 10.492], [5.419, 4.953, 15.005], [1.453, 8.919, 12.267], [10.437, 7.407, 7.293], [7.594, 9.716, 11.435], [5.292, 5.45, 5.761], [2.692, 6.386, 6.112], [2.748, 1.043, 9.26], [8.342, 5.941, 8.721], [5.684, 6.223, 11.451], [7.712, 4.468, 12.189], [0.071, 2.704, 6.453], [8.96, 0.892, 5.476], [1.744, 4.247, 9.337], [10.625, 4.144, 12.841], [9.803, 5.47, 9.256], [0.169, 9.691, 12.939], [9.948, 10.167, 5.944], [8.339, 5.241, 7.28], [8.464, 3.611, 5.262], [7.358, 1.65, 8.819], [8.21, 6.903, 11.515], [4.528, 9.911, 13.604], [5.022, 0.602, 11.346], [4.161, 2.634, 6.446], [5.199, 0.071, 7.595], [8.218, 5.172, 5.661], [0.951, 0.298, 5.942], [2.693, 2.35, 5.774], [10.4, 7.28, 5.662], [2.547, 5.174, 7.205], [3.906, 0.121, 8.573], [10.397, 8.707, 9.612], [8.208, 7.57, 8.562], [5.4, 6.366, 7.128], [3.919, 6.022, 5.078], [6.625, 0.3, 8.303], [1.715, 1.569, 8.103], [3.463, 2.184, 10.212], [4.995, 1.237, 6.469], [9.597, 8.398, 8.292], [3.162, 4.442, 8.533], [3.12, 7.67, 7.006], [1.366, 6.71, 5.26], [7.216, 5.676, 11.268], [9.074, 10.069, 18.023], [2.411, 10.396, 22.641], [2.412, 6.898, 22.645], [2.789, 5.297, 17.037], [4.381, 5.231, 18.472], [2.409, 3.396, 22.642], [7.395, 10.653, 17.093], [8.967, 7.285, 18.182], [4.63, 1.551, 18.542], [3.65, 10.382, 18.525], [3.56, 7.12, 18.442], [6.006, 6.808, 18.868], [5.519, 5.1, 16.684], [4.816, 5.148, 20.632], [9.656, 8.593, 13.474], [10.066, 5.154, 20.631], [3.562, 8.647, 22.217], [6.206, 10.406, 18.944], [0.818, 10.448, 19.09], [10.069, 8.646, 20.632], [1.08, 6.8, 15.083], [3.558, 1.646, 22.214], [7.337, 1.649, 20.828], [2.498, 7.311, 16.429], [0.976, 10.396, 21.112], [6.227, 6.898, 21.116], [4.799, 8.763, 18.401], [10.506, 8.666, 18.475], [10.063, 1.653, 20.629], [2.091, 5.148, 20.827], [10.102, 10.4, 22.58], [10.1, 3.4, 22.582], [8.039, 4.943, 17.927], [10.104, 6.898, 22.587], [4.084, 8.65, 16.476], [0.938, 10.617, 14.062], [10.355, 1.488, 15.029], [9.869, 5.368, 18.558], [7.341, 5.149, 20.826], [6.557, 8.724, 16.797], [0.477, 3.462, 18.918], [5.783, 1.476, 16.857], [4.812, 1.648, 20.632], [7.663, 6.898, 22.645], [4.853, 10.399, 22.589], [1.916, 2.966, 15.268], [7.356, 6.792, 17.197], [8.808, 1.648, 22.213], [3.335, 3.141, 18.264], [4.853, 6.895, 22.585], [8.812, 8.647, 22.216], [2.096, 8.647, 20.826], [3.559, 5.146, 22.216], [7.66, 3.4, 22.643], [7.343, 8.646, 20.828], [6.223, 3.399, 21.115], [7.662, 10.396, 22.642], [10.006, 1.412, 18.579], [0.467, 1.827, 16.887], [6.224, 10.397, 21.116], [8.19, 1.945, 18.011], [1.183, 8.637, 16.965], [0.973, 3.398, 21.112], [6.798, 8.92, 13.727], [8.81, 5.148, 22.215], [2.087, 1.647, 20.825], [1.691, 3.608, 17.153], [0.975, 6.899, 21.116], [5.816, 3.462, 18.922], [5.064, 8.314, 14.767], [4.818, 8.653, 20.634], [4.85, 3.397, 22.584], [10.508, 3.924, 11.256], [9.997, 5.973, 15.194], [1.808, 8.325, 10.188], [6.127, 10.317, 12.63], [8.572, 0.845, 15.502], [8.096, 8.241, 12.642], [3.126, 2.102, 13.191], [3.338, 7.417, 14.441], [1.84, 6.698, 13.042], [7.452, 1.407, 12.586], [6.939, 3.338, 17.082], [10.132, 5.573, 13.377], [10.556, 4.859, 16.707], [8.331, 6.456, 15.54], [2.99, 0.244, 12.424], [3.374, 7.256, 11.455], [6.778, 3.16, 12.945], [0.776, 6.79, 19.025], [6.511, 3.733, 14.737], [2.147, 10.504, 10.341]]}, "run_times": ["melt and quench of 2 cells with the learned potential PET-MAD, 64 runs (164 atoms): 2,019 to 6,539 s each on 4 vCPUs (AMD EPYC, Intel Xeon).", "r²SCAN relaxation, 128 runs (164 atoms): 152 to 1,283 s each on 16 vCPUs (AMD EPYC, Intel Xeon).", "HSE06 single point, 3 runs (164 atoms): 629 to 732 s each on 16 vCPUs (AMD EPYC)."]}